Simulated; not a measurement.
{"formula": "K2SrThTe4", "space_group": "P2/m", "property": "band gap", "method": {"name": "HSE06, without phonons or spin–orbit coupling, but for the values that name the coupling", "program": "dft", "known_error": "In our tests on 150 semiconductors to which it gave 1 to 4 eV, HSE06 missed the measured gap by 0.3 eV on average, and was up to about 1 eV too narrow in ionic ones."}, "notes": ["The change that spin–orbit coupling makes to the gap is from HSE06 made self-consistent with it.", "In our tests on 16 gaps under 4 eV, HSE06 with the coupling was 0.2 eV narrower than measured on average, and it can be 1 eV narrower in an ionic crystal."], "structure": {"cell": {"a": 8.111, "b": 4.674, "c": 8.499, "beta": 108.22}, "sites": [["K", "1a", 0, 0, 0], ["K", "1e", 0.5, 0.5, 0], ["Sr", "1f", 0, 0.5, 0.5], ["Th", "1g", 0.5, 0, 0.5], ["Te", "2m", 0.2577, 0, 0.7208], ["Te", "2n", 0.2741, 0.5, 0.2818]], "relaxed_in": "r²SCAN+rVV10", "starting_structure": "a calculated one from the Alexandria database"}, "values": {"band_gap_eV": 1.95, "gap_type": "direct", "valence_top_at": "Γ", "conduction_bottom_at": "Γ", "least_direct_gap_eV": 1.95, "band_gap_with_spin_orbit_eV": 1.74, "least_direct_gap_with_spin_orbit_eV": 1.74}, "ground_state": {"method": "r²SCAN+rVV10", "program": "dft", "energy_above_hull_meV_per_atom": 9, "band_gap_eV": 1.68, "band_gap_with_spin_orbit_eV": 1.49, "magnetic_order": "none"}, "run_times": {"this_property": ["HSE06 single point with band energies (8 atoms, 45 k-points, bands at 4 k-points): 19 s on 16 vCPUs (Intel Xeon).", "HSE06 single point (8 atoms, 12 k-points): 5 s on 16 vCPUs (Intel Xeon).", "HSE06+SOC single point (8 atoms, 12 k-points): 45 s on 16 vCPUs (Intel Xeon).", "Together these used 18 vCPU-minutes."]}}